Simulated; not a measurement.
{"conductor": "TaN (WC type)", "boundary": "(32-52) twin boundary", "disorientation_deg": 63, "series": ["The resistance of grain boundaries in TaN (WC type): twins by 180° about the boundary's normal", "The resistance of the (32-52) twin boundary in WC type conductors"], "method": "Landauer transmission at zero bias between two semi-infinite perfect crystals, from plane-wave PAW DFT in our DFT code, in r²SCAN, PBEsol and LAK (the meta-GGA of Lebeda, Aschebrock and Kümmel), all on one structure. The junction's potential comes from a slab of 248 atoms, with about 25 Å or more of each crystal, k-points that span 57 Å or more, Fermi–Dirac occupations at 300 K and no search for lower electronic states. Each crystal's potential comes from a bulk run of its own. The plane waves fade out smoothly around 510 eV in r²SCAN, 480 eV in PBEsol and 570 eV in LAK. The conductance per area, G, is averaged over the electrons' energies at 300 K, with the atoms at rest, and is summed over 1,329 inequivalent k-points in r²SCAN, which the program refined. With G₁ and G₂ the perfect crystals' ballistic conductances, the specific resistance is 1/G − (1/G₁ + 1/G₂)/2, a formula that takes the arriving electrons' directions to be randomised. 1 fΩ m² is 10⁻¹⁵ Ω m². In r²SCAN, PBEsol and LAK we left out the program's second self-consistent run, at 300 K and on refined k-points.", "structure_found_by": "The clean boundary is flat, ordered and at 0 K. 1,781 trials on interatomic potentials, ranked by the learned potential PET-MAD, proposed its forms, at the crystal's own composition. r²SCAN relaxed the best in a periodic bicrystal, whose boundaries are about 12 Å apart, and this is the lowest that ended soundly, or the simplest that ties with it. It was then set between two perfect crystals at r²SCAN's lattice, which were held at the offset of that bicrystal's grains, and r²SCAN relaxed the 18 Å between them again, in a slab with about 7 Å or more of each.", "tests": "On 15 ordered grain boundaries in 11 conductors, 25 Å of each crystal in the slab changed the resistance by at most 0.5%. Relaxing a region about 10 Å thicker around each of those boundaries changed its resistance by at most 2%. As a second code, SIESTA with TBtrans repeated 200 of our smaller ordered boundaries in PBEsol, on the same structures and by the same formula. Of those, 95 had a guest, and 183 were drawn at random. It gave no result on 2 more. Our DFT code's whole resistance differed from SIESTA's by a median 1.3%, and by at most 20%.", "lab_check": "We found no usable measurement of the resistance of a boundary or fault in such a compound. On elemental metals' clean boundaries this method missed its lab check, as in earlier studies, since real polycrystals resisted up to several times as much.", "doubts": ["Some of these results are doubtful; see the notes after them."], "results": {"r²SCAN": {"specific_resistance_fOhm_m2": 30.4, "conductance_per_fOhm_m2": 0.0166, "perfect_crystal's_ballistic_conductance_per_fOhm_m2": 0.0335, "percent_of_channels_reflected": 50.5, "program's_estimate_of_the_k_sum's_error_in_the_conductance_percent": 1.0}, "PBEsol": {"specific_resistance_fOhm_m2": 25.6, "conductance_per_fOhm_m2": 0.02067, "perfect_crystal's_ballistic_conductance_per_fOhm_m2": 0.0439, "percent_of_channels_reflected": 53.0, "program's_estimate_of_the_k_sum's_error_in_the_conductance_percent": 1.0}, "LAK": {"specific_resistance_fOhm_m2": 39.3, "conductance_per_fOhm_m2": 0.01326, "perfect_crystal's_ballistic_conductance_per_fOhm_m2": 0.0277, "percent_of_channels_reflected": 52.1, "program's_estimate_of_the_k_sum's_error_in_the_conductance_percent": 1.0}, "PBEsol+SOC": {"no_result": "It ran out of memory."}}, "range_across_methods_as_percent_of_their_mean": 42.9, "resistivity_that_one_such_boundary_across_a_line_every_10_nm_would_add_uOhm_cm": {"r²SCAN": 304, "PBEsol": 256, "LAK": 393}, "copper_calculated_likewise": {"boundary": "Σ5 (210)[001] symmetric tilt boundary", "specific_resistance_fOhm_m2": {"r²SCAN": 0.142, "PBEsol": 0.14, "LAK": 0.146}, "this_boundary's_over_that": {"r²SCAN": 210, "PBEsol": 180, "LAK": 270}}, "the_boundary": {"about": "In r²SCAN, for the clean boundary in the periodic bicrystal. A bond joins unlike atoms within 2.78 Å. An atom is disturbed if its neighbours lie, as a root mean square, over a tenth of the shortest bond from their places in either grain.", "lattice_constants_A": [2.937, 2.937, 2.885], "energy_J_m2": 2.85, "excess_volume_A3_per_A2": 0.41, "repeat's_area_A2": 39.8, "the_boundary's_plane_is": "no mirror or glide plane", "disturbed_atoms_per_nm2": 47.7, "net_bonds_missing_per_nm2": 15.1, "shortest_distances_A": {"bicrystal": {"N–N": 2.65, "N–Ta": 2.01, "Ta–Ta": 2.83}, "bulk": {"N–N": 2.88, "N–Ta": 2.23, "Ta–Ta": 2.88}}}, "its_electrons": {"method": "r²SCAN", "percent_reflected_at_0.15_eV_below_the_Fermi_level_at_it_and_0.15_eV_above": [34, 50, 73], "least_and_most_Bader_charge_e": {"between_the_crystals": {"N": [-1.7, -1.6], "Ta": [1.43, 1.9]}, "in_the_lower_crystal": {"N": -1.66, "Ta": 1.66}}}, "structure": {"repeat_in_the_plane_A": [[4.1164, 0.0, 0.0], [0.1464, 9.6761, 0.0]], "lower_crystal": {"fills_the_heights_below_A": 2.971, "vectors_A": [[4.1164, 0.0, 0.0], [0.1464, 9.6761, 0.0], [0.9742, -3.9627, 0.5409]], "atoms_A": [["Ta", 2.892, 3.609, 3.873], ["N", 1.881, 3.593, 5.856]]}, "atoms_between_A": [["N", 0.834, 4.054, 3.151], ["Ta", 1.917, 7.57, 3.335], ["N", 1.808, 0.09, 3.691], ["Ta", 2.893, 3.611, 3.873], ["N", 2.928, 5.808, 4.238], ["Ta", 4.012, 9.319, 4.415], ["N", 3.903, 1.84, 4.769], ["Ta", 0.872, 5.362, 4.96], ["N", 0.908, 7.553, 5.321], ["Ta", 1.844, 1.395, 5.491], ["N", 1.886, 3.592, 5.85], ["Ta", 2.966, 7.108, 6.051], ["N", 3.0, 9.303, 6.396], ["Ta", 3.944, 3.147, 6.569], ["N", 3.984, 5.346, 6.941], ["Ta", 0.935, 8.855, 7.124], ["N", 0.84, 1.374, 7.462], ["Ta", 1.924, 4.896, 7.669], ["N", 1.943, 7.101, 8.05], ["Ta", 2.893, 0.93, 8.19], ["N", 2.946, 3.131, 8.547], ["Ta", 4.001, 6.651, 8.796], ["N", 4.042, 8.867, 9.081], ["Ta", 0.89, 2.687, 9.257], ["N", 0.986, 4.795, 9.541], ["Ta", 1.943, 8.4, 9.849], ["N", 1.881, 0.885, 10.141], ["Ta", 3.073, 4.495, 10.381], ["Ta", 3.951, 0.436, 10.947], ["N", 2.645, 6.636, 10.946], ["N", 3.999, 2.555, 11.175], ["Ta", 0.317, 7.185, 11.839], ["Ta", 1.878, 2.319, 11.92], ["N", 0.211, 5.119, 12.326], ["N", 3.603, 8.953, 12.742], ["Ta", 2.337, 5.513, 12.95], ["Ta", 1.444, 9.559, 13.406], ["N", 2.323, 3.458, 13.512], ["N", 1.397, 7.34, 13.795], ["Ta", 0.275, 3.838, 14.073], ["N", 0.376, 1.66, 14.431], ["Ta", 3.462, 7.8, 14.52], ["N", 3.408, 5.612, 14.942], ["Ta", 2.368, 2.089, 15.111], ["N", 2.474, 9.579, 15.418], ["Ta", 1.357, 6.064, 15.645], ["N", 1.319, 3.866, 16.028], ["Ta", 0.275, 0.354, 16.153], ["N", 0.362, 7.827, 16.528], ["Ta", 3.383, 4.312, 16.741], ["N", 3.362, 2.109, 17.094], ["Ta", 2.421, 8.28, 17.249], ["N", 2.376, 6.087, 17.629], ["Ta", 1.298, 2.561, 17.813], ["N", 1.268, 0.364, 18.159], ["Ta", 0.322, 6.531, 18.346], ["N", 0.285, 4.333, 18.717], ["Ta", 3.323, 0.81, 18.882], ["N", 3.43, 8.294, 19.243], ["Ta", 2.343, 4.779, 19.433], ["N", 2.309, 2.58, 19.794], ["Ta", 1.373, 8.741, 19.966], ["N", 1.334, 6.546, 20.332], ["Ta", 0.25, 3.026, 20.513]], "upper_crystal": {"fills_the_heights_above_A": 20.692, "vectors_A": [[-4.1164, 0.0, 0.0], [-0.1464, -9.6761, 0.0], [-0.9742, 3.9627, 0.5409]], "atoms_A": [["Ta", 1.371, 6.067, 15.644], ["N", 2.382, 6.083, 17.627]]}}, "notes_on_the_results": {"doubts": ["In r²SCAN, PBEsol and LAK: a crystal has few channels. "]}, "run_times": ["r²SCAN relaxation between two leads, in our DFT code (116 atoms): 32 s on one H100.", "r²SCAN transmission in our DFT code (248 atoms): 736 s on one H100.", "PBEsol transmission in our DFT code (248 atoms): 626 s on one H100.", "LAK transmission in our DFT code (248 atoms): 765 s on one H100.", "transmission in our DFT code, with no result as it ran out of memory, 3 runs: 6 to 7 s each on one H100.", "PBEsol+SOC transmission in our DFT code, in which at least one calculation stopped for want of memory, 3 runs: 3 to 5 s each on 32 vCPUs (AMD EPYC, Intel Xeon)."]}